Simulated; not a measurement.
{"formula": "C4H10N4O6", "space_group": "P2_1/c", "property": "effective masses", "method": {"name": "r²SCAN+rVV10 without spin–orbit coupling or phonons, as the bare bands' conductivity masses, averaged over each edge's carriers at 300 K", "program": "The DFT code and BoltzTraP2 26.3.1"}, "notes": ["A carrier's mass is the harmonic mean over directions.", "The distance to the next band is the least at one k-point, among the states within 0.1 eV of the edge.", "Values are capped at 50 mₑ. A heavier mass is only rough, and the interpolation's noise can make it far too light.", "Coordinates of k are in the reciprocal axes of the conventional cell.", "The remaining notes are on the crystal's structure and ground state.", "In a crystal of molecules, the gap in r²SCAN+rVV10 was typically 35 to 45% narrower than by G₀W₀ in our tests."], "values": {"electron_mass_mₑ": 10, "electron_masses_by_direction_mₑ": {"at 2° from a": 3.9, "at 2° from the normal to the ab plane": 32, "along b": "over 50"}, "electron_density_of_states_mass_mₑ": 12, "effective_density_of_conduction_states_at_300_K_per_cm3": 1.1e+21, "conduction_bottom_at": "zone-boundary point k = (0.5, 0, 0)", "distance_to_the_next_conduction_band_eV": 0.0, "hole_mass_mₑ": 5.2, "hole_masses_by_direction_mₑ": {"at 3° from a": 1.9, "along b": 30, "at 3° from the normal to the ab plane": 45}, "hole_density_of_states_mass_mₑ": 8.3, "effective_density_of_valence_states_at_300_K_per_cm3": 6e+20, "valence_top_at": "zone-boundary point k = (0.5, 0, 0)", "distance_to_the_next_valence_band_eV": 0.0}, "structure": {"cell": {"a": 4.958, "b": 12.353, "c": 6.581, "beta": 94.47}, "sites": [["C", "4e", 0.1265, 0.0279, 0.0505], ["C", "4e", 0.2245, 0.6309, 0.1265], ["H", "4e", 0.0615, 0.2286, 0.5153], ["H", "4e", 0.1113, 0.0879, 0.5504], ["H", "4e", 0.3197, 0.7085, 0.6711], ["H", "4e", 0.4571, 0.4986, 0.7268], ["H", "4e", 0.4596, 0.197, 0.2057], ["O", "4e", 0.1646, 0.1249, 0.031], ["O", "4e", 0.2862, 0.5384, 0.655], ["O", "4e", 0.2921, 0.5337, 0.1692], ["N", "4e", -0.0051, 0.6512, 0.0142], ["N", "4e", 0.3806, 0.714, 0.1941]], "relaxed_in": "r²SCAN+rVV10", "starting_structure": "a measured one from the Crystallography Open Database"}, "ground_state": {"method": "r²SCAN+rVV10", "program": "dft", "energy_above_hull_meV_per_atom": 50, "magnetic_order": "none"}, "notes_on_the_results": {"notes": ["Electrons, whose edge lies at the zone-boundary point k = (0.5, 0, 0): 3.94 mₑ at 2° from a, 32.1 at 2° from the normal to the ab plane and 100 along b, with a harmonic mean of 10.2. Their density-of-states mass, with all bands and valleys, is 12.4 mₑ. At the edge's own wavevector, the next band lies 0.01 eV higher. Among the states within 0.1 eV of the edge, that vertical distance falls to zero.", "The remaining notes are on the crystal's structure and ground state.", "Its volume ends 6% smaller than in the measured structure from which it began. The calculation leaves out thermal and zero-point expansion."], "on_the_method": {"known_error": "We have no test on crystals of molecules or on bands as narrow as its electrons' and holes', whose masses depend strongly on the functional, and whose real carriers often hop as small polarons."}}, "run_times": {"this_property": ["r²SCAN+rVV10 single point with band energies, 5 runs (48 atoms, 24 k-points): from 10 s (bands at 54 k-points) to 28 s (bands at 320 k-points) on 16 vCPUs (AMD EPYC), summing to 1.7 min.", "BoltzTraP2, band interpolation and Boltzmann transport (48 atoms, 8 bands, 525 irreducible k-points): 6 s on 4 vCPUs (AMD EPYC).", "Together these used 28 vCPU-minutes."]}}